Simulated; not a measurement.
{"formula": "RbMnHP3O10", "space_group": "C2/c", "property": "magnetic ordering temperature, exchange couplings and magnons", "method": {"name": "r²SCAN+U (U = 1.7 eV on Mn) fit to collinear orders' energies, with a classical Monte Carlo", "program": "The DFT code and UppASD 6.0.2", "known_error": "On oxides and fluorides with a U it was mostly too low, and came within a quarter of the measured ordering temperature for 7 of 9 in our first test but only 1 of 11 in a second, where it gave 0.1 to 2 times the measured one, and it was far too high for a ferromagnetic iodide."}, "notes": ["These values belong to the calculated collinear order, which may well not be the real one, and another order would have others.", "The couplings are from the energies of collinear orders, with the relaxed crystal held. 16 runs were made, in cells of up to 64 atoms. The k-meshes have 24 to 48 points.", "The model leaves out anisotropy, which can hold a collinear order against a small gain.", "The Curie–Weiss temperature is much rougher than an ordering temperature, and can have the wrong sign where couplings compete.", "A coupling's neighbours are the number of such pairs that an atom of its first site has, on average.", "With the same couplings, quantum spins S would have mean-field and Curie–Weiss temperatures (S + 1)/S times as large as these classical ones.", "With a U the couplings and magnons may still be too strong. Classical spins order too low, which can hide that in the temperature.", "The remaining notes are on the crystal's structure and ground state.", "In our tests on oxides, the gap in r²SCAN with a U missed measured ones by 0.5 eV on average, and was about as often too wide as too narrow.", "r²SCAN+U can choose the wrong magnetic order, or give one to a crystal that really has none."], "caution": "Some of these results are doubtful; see the notes after them.", "structure": {"cell": {"a": 12.243, "b": 8.357, "c": 9.127, "beta": 109.05}, "sites": [["Rb", "4e", 0, 0.0572, 0.25], ["Mn", "4c", 0.25, 0.25, 0], ["H", "4d", 0.25, 0.25, 0.5], ["P", "4e", 0, 0.6292, 0.25], ["P", "8f", 0.2067, 0.4368, 0.2942], ["O", "8f", 0.066, 0.2801, 0.892], ["O", "8f", 0.0839, 0.488, 0.6984], ["O", "8f", 0.179, 0.2995, 0.3855], ["O", "8f", 0.2168, 0.0662, 0.1047], ["O", "8f", 0.2383, 0.1122, 0.8247]], "relaxed_in": "r²SCAN+U (U = 1.7 eV on Mn)", "starting_structure": "a calculated one from the Materials Project"}, "values": {"curie_temperature_K": null, "mean_field_temperature_K": null, "curie_weiss_temperature_K": 21, "model_keeps_the_order": false, "magnon_bandwidth_meV": null, "mean_spins_with_what_they_induce_μB": {"Mn": 4.0}, "chief_couplings": [{"pair": "Mn–Mn", "distance_Å": 6.19, "neighbours": 4, "J_meV": 1.58}, {"pair": "Mn–Mn", "distance_Å": 6.33, "neighbours": 2, "J_meV": -0.4}, {"pair": "Mn–Mn", "distance_Å": 7.41, "neighbours": 2, "J_meV": -0.03}, {"pair": "Mn–Mn", "distance_Å": 8.36, "neighbours": 2, "J_meV": -0.04}]}, "ground_state": {"method": "r²SCAN+U", "program": "dft", "energy_above_hull_meV_per_atom": 0, "magnetic_order": "ferromagnetic", "kind_of_order_is_decided_in_this_method": false}, "notes_on_the_results": {"notes": ["They are fitted to E = −Σ J e·e over pairs of unit vectors, so a positive J favours parallel spins. There are 7 couplings, out to 9.1 Å, which take in those of longer bonds. Of the couplings, 3 are too small to tell from none, and taken as none. The fit misses the energies by 0.02 meV per spin, where those energies span 7.1 meV per spin. One of the orders lies 0.85 meV per spin below the calculated order.", "All of one atom's couplings add up to: Mn +5.41 meV.", "Cooled in UppASD, the model ends in another collinear order, 0.86 meV per spin below this order. That gain is 24.1% of the cooled state's energy. In that state the Mn–Mn pairs at 6.33 Å that are parallel in this order have a mean cosine of −1.00, and the Mn–Mn pairs at 7.41 Å that are parallel in this order have a mean cosine of −1.00.", "In a classical Monte Carlo (UppASD) the cooled state orders at 18 K, against 28 K in mean field. Since that state isn't the collinear order that was calculated, neither of its temperatures is given as a value.", "The remaining notes are on the crystal's structure and ground state.", "The magnetic order is undecided, since the lowest states are too close to rank with confidence."]}, "run_times": {"this_property": ["r²SCAN+U single point, 16 runs (spin-polarised): from 16 s (32 atoms, 48 k-points) to 68 s (64 atoms, 24 k-points) on 16 vCPUs (AMD EPYC), summing to 11 min.", "UppASD, classical Heisenberg Monte Carlo temperature scan with the model's ground state (2 spins and 10 couplings per cell, supercells of some thousands of spins): 27 s on 16 vCPUs (AMD EPYC).", "Together these used 3.0 vCPU-hours."]}}